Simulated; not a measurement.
{"formula": "Tl2SnS3", "space_group": "C2/m", "property": "relaxed structure and ground state", "method": {"name": "optB88-vdW", "program": "VASP 6.6.1", "in_general": "The crystal is relaxed with density functional theory in VASP, a plane-wave PAW code, using optB88-vdW, a nonlocal van der Waals functional, with spin. DFT starts from a learned potential's guess (PET-MAD or PET-OMat) where that lies near the starting structure, and from the starting structure too where the guess goes far. A few collinear magnetic orders are tried wherever a moment survives, and the relaxation keeps the starting symmetry unless such an order lowers it. All this is at 0 K, for perfectly ordered crystals, without zero-point energy, spin–orbit coupling or a Hubbard U. VASP gives the energies, forces and stresses, and our own optimiser moves the atoms and the cell, with the stress corrected for the finite cutoff.", "caveats": ["Spin–orbit coupling, which is left out, may narrow or close this gap. In our tests on 202 insulators with thallium, pooled over methods from PBE and r²SCAN to hybrids and G₀W₀, it took 0.15 eV off the gap in the median, and up to 1.0."]}, "structure": {"cell": {"a": 23.15, "b": 3.91, "c": 7.444, "beta": 93.47}, "sites": [["Tl", "4i", 0.0083, 0, 0.2535], ["Tl", "4i", 0.162, 0, 0.7848], ["Sn", "4i", 0.3493, 0, 0.7237], ["S", "4i", 0.2179, 0, 0.2791], ["S", "4i", 0.41, 0, 0.4745], ["S", "4i", 0.4136, 0, 0.9891]], "relaxed_in": "optB88-vdW", "starting_structure": "a measured one from the Crystallography Open Database", "before_relaxation": {"space_group": "C2/m", "cell": {"a": 23.052, "b": 3.837, "c": 7.386, "beta": 94.04}, "sites": [["Tl", "4i", 0.0059, 0, 0.2525], ["Tl", "4i", 0.1636, 0, 0.7875], ["Sn", "4i", 0.3509, 0, 0.7188], ["S", "4i", 0.2141, 0, 0.288], ["S", "4i", 0.4106, 0, 0.472], ["S", "4i", 0.413, 0, 0.9884]]}}, "values": {"volume_Å3_per_atom": 28.02, "density_g_per_cm3": 6.16, "formation_energy_eV_per_atom": -0.46, "band_gap_eV": 0.75, "least_direct_gap_eV": 0.75, "magnetic_order": "none"}, "measured": ["Measured at an unlisted temperature: a = 23.052 Å, b = 3.837 Å, c = 7.386 Å and β = 94.04° (Monatshefte für Chemie 115, 1133, 1984; COD 1540278). The relaxed volume is 3.2% larger. In the measured cell, the relaxed fractional coordinates put every atom within 0.12 Å of its measured place."], "notes_on_the_results": {"notes": ["Relaxed Tl₂SnS₃: space group C2/m, 12 atoms in the primitive cell, 28.02 Å³ per atom, 6.16 g/cm³", "Neighbours: Tl1 has 8 S at 3.28 to 3.49 Å and 2 Tl at 3.71 and 3.77 Å [TlS₈ cube]. Tl2 has 6 S (2 at 3.15, 2 at 3.17 and 2 at 3.45 Å) [1 more S at 3.83 Å]. Sn has 4 S (1 at 2.39, 1 at 2.40 and 2 at 2.50 Å) [SnS₄ tetrahedron, angles 103 to 113°]. S1 has 2 Sn at 2.50 Å (103° apart) and 2 Tl at 3.45 Å. S2 has 1 Sn at 2.39 Å and 6 Tl (2 at 3.15, 2 at 3.32 and 2 at 3.49 Å). S3 has 1 Sn at 2.40 Å and 6 Tl (2 at 3.17, 2 at 3.28 and 2 at 3.46 Å). The shortest Tl–Sn distance is 3.83 Å and Sn–Sn 3.91 Å.", "Formation energy: −0.460 eV per atom, from hcp Tl (space group P6_3/mmc), grey Sn (space group Fd-3m) and orthorhombic S₈ (space group Fddd).", "Magnetism: no moments survive from a start with parallel spins.", "Band gap (optB88-vdW): 0.75 eV, direct, at Γ. Spin–orbit coupling, which is left out, may narrow or close this gap. In our tests on 202 insulators with thallium, pooled over methods from PBE and r²SCAN to hybrids and G₀W₀, it took 0.15 eV off the gap in the median, and up to 1.0."]}, "run_times": {"this_calculation": ["VASP, optB88-vdW single point (12 atoms, 25 k-points, spin-polarised, light settings): 91 s on 16 vCPUs (AMD EPYC).", "The learned potential PET-OMat, finite-difference Hessian to precondition DFT's relaxation, 2 runs (12 atoms): 9 s each on 4 vCPUs (AMD EPYC).", "VASP, optB88-vdW relaxation, 2 runs (12 atoms): 4.4 min (60 k-points, 3 steps) and 6.2 min (36 k-points, 7 steps) on 16 vCPUs (AMD EPYC).", "VASP, optB88-vdW single point with band energies (12 atoms, 60 k-points, bands at 160 k-points): 10 min on 16 vCPUs (AMD EPYC).", "Together these used 5.9 vCPU-hours."]}}